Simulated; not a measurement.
{"formula": "FeCo2RhN", "space_group": "P4/mmm", "property": "electric field gradients and quadrupole couplings", "method": {"name": "r²SCAN", "program": "dft", "known_error": "In our tests on 74 crystals, none a known magnet or with a U, 83 quadrupole couplings lay typically 10% from the measured ones, but small ones can be far off, and in four salts with nearly degenerate d orbitals Fe's Mössbauer splittings were mostly 1.6 to 3 times too large."}, "notes": ["The gradients are for atoms at rest. Vzz is the tensor's principal value of largest size. A coupling is the size of eQVzz/h, for the isotope's tabulated quadrupole moment Q (Stone, IAEA, INDC(NDS)-0833, 2021).", "The gradients are those of the magnetic state, whose order, uneven filling of the orbitals or slight distortion can give a site a gradient or an asymmetry that the structure's symmetry forbids. Where it makes a site's atoms differ, the largest is given. An NQR line leaves out the hyperfine field of that order, which would split it.", "The remaining notes are on the crystal's structure and ground state.", "r²SCAN can give a metal moments that are too large, or that the real one lacks, and can choose the wrong order."], "caution": "Some of these results are doubtful; see the notes after them.", "structure": {"cell": {"a": 3.743, "c": 3.878}, "sites": [["Fe", "1a", 0, 0, 0], ["Co", "2e", 0, 0.5, 0.5], ["Rh", "1c", 0.5, 0.5, 0], ["N", "1b", 0, 0, 0.5]], "relaxed_in": "r²SCAN", "starting_structure": "a calculated one from the Alexandria database"}, "values": {"sites": {"Fe": {"Vzz_1e21_V_per_m2": -3.55, "asymmetry": 0.0}, "Co": {"Vzz_1e21_V_per_m2": -1.37, "asymmetry": 0.47, "Vzz_axis": "along c", "isotope": "59Co", "quadrupole_coupling_size_MHz": 13.9, "highest_NQR_line_MHz": 2.91}, "Rh": {"Vzz_1e21_V_per_m2": 0.1, "asymmetry": 0.0}, "N": {"Vzz_1e21_V_per_m2": 0.53, "asymmetry": 0.0, "isotope": "14N", "quadrupole_coupling_size_MHz": 0.262, "highest_NQR_line_MHz": 0.196}}}, "ground_state": {"method": "r²SCAN", "program": "dft", "energy_above_hull_meV_per_atom": 56, "magnetic_order": "ferromagnetic"}, "notes_on_the_results": {"notes": ["By Löwdin's projections, Co's d orbitals hold 7.67 electrons, and dxy + dx²−y² − (dxz + dyz)/2 − dz² is −0.22, with z along the axis of Vzz. These counts move charge from anions to cations, so they compare only between sites with like neighbours, and to about 0.03 electron. A positive imbalance makes Vzz more positive, but uneven p orbitals, which aren't counted, often outweigh it.", "At Fe, Rh and N, a coarser mesh of k-points may change the gradient by up to a quarter, or by 0.04 × 10²¹ V/m² where it is small.", "The remaining notes are on the crystal's structure and ground state.", "The ground state leaves out spin–orbit coupling, which is strong on Rh, and can change or remove the moments, and with them the order and any gap."]}, "run_times": {"this_property": ["r²SCAN single point with electric field gradients (5 atoms, 7,168 k-points, spin-polarised): 35 s on 16 vCPUs (AMD EPYC).", "r²SCAN single point with electric field gradients (5 atoms, 3,380 k-points, spin-polarised): 69 s on 4 vCPUs (AMD EPYC).", "r²SCAN single point (5 atoms, 1,568 k-points, spin-polarised): 50 s on 4 vCPUs (AMD EPYC).", "Together these used 17 vCPU-minutes."]}}